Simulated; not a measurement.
{"formula": "NaUO2(AsO4)", "space_group": "P-1", "property": "band gap", "method": {"name": "HSE06, without phonons or spin–orbit coupling, but for the values that name the coupling", "program": "dft", "known_error": ""}, "notes": ["The change that spin–orbit coupling makes to the gap is from HSE06 made self-consistent with it.", "Coordinates of k are in the reciprocal axes of the conventional cell."], "values": {"band_gap_eV": 4.38, "gap_type": "direct", "valence_top_at": "zone-boundary point k = (0.5, −0.5, 0)", "conduction_bottom_at": "zone-boundary point k = (0.5, −0.5, 0)", "least_direct_gap_eV": 4.38, "band_gap_with_spin_orbit_eV": 4.14, "gap_type_with_spin_orbit": "indirect, but nearly direct", "least_direct_gap_with_spin_orbit_eV": 4.15}, "structure": {"cell": {"a": 5.377, "b": 5.748, "c": 9.693, "alpha": 92.5, "beta": 98.39, "gamma": 103.12}, "sites": [["Na", "2i", 0.0785, 0.4779, 0.7942], ["U", "1a", 0, 0, 0], ["U", "1h", 0.5, 0.5, 0.5], ["As", "2i", 0.4407, 0.026, 0.7366], ["O", "2i", 0.1873, 0.4368, 0.3929], ["O", "2i", 0.1806, 0.3094, 0.018], ["O", "2i", 0.2547, 0.8984, 0.8528], ["O", "2i", 0.2477, 0.885, 0.1835], ["O", "2i", 0.3407, 0.2638, 0.6745], ["O", "2i", 0.4035, 0.8104, 0.608]], "relaxed_in": "r²SCAN", "starting_structure": "a guess, made by putting other elements into another crystal's structure, and relaxing or resizing it with learned potentials"}, "ground_state": {"method": "r²SCAN", "program": "dft", "energy_above_hull_meV_per_atom": 0, "band_gap_eV": 2.47, "band_gap_with_spin_orbit_eV": 2.24, "magnetic_order": "none"}, "notes_on_the_results": {"notes": ["A uranyl group also absorbs light from about 2.5 eV (Skrodzki et al., 2018, Sci. Rep. 8, 11629), by an excitation within the group, which a band gap leaves out."]}, "run_times": {"this_property": ["HSE06 single point with band energies, 2 runs (18 atoms): 98 s (18 k-points, bands at 2 k-points) and 1.9 min (32 k-points, bands at 4 k-points) on 16 vCPUs.", "HSE06+SOC single point with band energies (18 atoms, 18 k-points, bands at 2 k-points): 6.1 min on 32 vCPUs (Intel Xeon).", "Together these used 4.2 vCPU-hours."]}}